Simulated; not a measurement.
{"reaction": "[Ag(C₂HO₄)(H₂O)₂] ⇌ [Ag(C₂O₄)(H₂O)₂]⁻ + H⁺", "what": "Loss of a proton from Ag(I) with 1 × oxalate, at a net charge of 0", "ligand": {"name": "oxalate", "as_a_neutral_molecule": "C₂H₂O₄", "SMILES_without_its_movable_protons,_and_with_its_donors_numbered": "[O-:1]C(=[O:2])C([O-:3])=[O:4]"}, "about": "An equilibrium in water at 25 °C and infinite dilution, of the sort that decides what wet etches, cleans and polishes dissolve and keep in solution. A complex here has one central atom, and is given in its lowest form found, with whatever number of bound waters that has. Ions and ligands are crossed to fill series, so many of these species would really precipitate, polymerise or react further, or form too slowly to be seen, and none of that is considered.", "series": ["Loss of a proton from M(I) with 1 × oxalate, at a net charge of 0", "Loss of a proton from Ag(I) with 1 × L, at a net charge of 0", "Loss of a proton from Ag(I) with n × oxalate, at a net charge of +2 − 2n", "Loss of a proton from Ag(I) with 1 × oxalate, at a net charge of q"], "method": {"solvent": "There are two models of the water, both inside a continuum. The fuller one gives each solute 12 explicit outer waters, beyond any that are bound to its centre. The other has no outer waters. The continuum has no hydrogen bonds, and hydrates small or highly charged ions too weakly, so without outer waters a reaction that neutralises charge is often too favourable by many powers of ten.", "structures": "The learned potential OrbMol-v2, with a cheap continuum and corrections from DFT, searched the number of bound waters, the donors, the protons' places, the shape and the conformation. The lowest forms were then relaxed in B3LYP-D4 by PySCF, in C-PCM water with SMD's radii, with def2-SVP on H to F, def2-TZVP on heavier atoms (less the main groups' f functions), and diffuse functions on N, chalcogens and halogens. They were ranked by their free energy in ωB97M-V, the main method, less 8 kJ/mol for each bound water, which is our estimate of its gain from outer waters. The lowest was given outer waters, as were any close second and any likely form with one or two more bound waters, which may last only among outer ones. The lowest of those was then taken, by that method and the potential's vibrations, or by DFT's own where those were in doubt. It's used in every method. The model with no outer waters uses the form from which that cluster was begun, which needn't be its own lowest. Except under its clusters, a species is described below as it is with no outer waters.", "outer_waters": "The learned potential searched about 250 arrangements of the outer waters on that form, and B3LYP-D4 relaxed the whole of the likeliest cluster in which the solute keeps its protons and ligands. Its vibrations are from one-sided differences of DFT's forces, less the potential's estimate of their anharmonic error. A solute X has the chemical potential of X(H₂O)₁₂, less that of (H₂O)₁₂ at a twelfth of the liquid's concentration. One minimum so stands for the liquid's many arrangements. Bound waters may come off as it relaxes, which leaves more than 12 outer ones, and those further ones are subtracted at water's own chemical potential. The solute's conformation isn't searched again among the waters, so it may keep an inner hydrogen bond that they would really open. A free ligand, or an ion with only water's ligands, usually has the mean of two or three independent searches. Any CCSD(T) value with outer waters is ωB97M-V's, plus what CCSD(T) changes in the reaction without them, in which each proton is for this counted as H₃O⁺ less H₂O. There is none if a species has another form among the waters.", "free_energies": "All methods share the terms for nuclear motion: a rigid rotor with B3LYP-D4's unscaled harmonic vibrations, from differences of its forces, with Grimme's free-rotor entropy for modes under about 100 cm⁻¹. Small imaginary wavenumbers, which waters' nearly free turns often give, count as real. The terms include the spin's multiplicity and the symmetry number, which for a complex and its clusters is that of its donors on the nearest ideal polyhedron, halved if it's chiral and its ligand isn't. A linear complex has the whole molecule's, if that is larger. Other forms, conformers and orbital degeneracy aren't counted. Solutes are at 1 mol/L, and water is the pure liquid.", "energies": "Final energies are single points by PySCF, in the def2-TZVPD basis with density fitting, in SMD's continuum of water at 25 °C, with SMD18's radii for Br and I and at least 2 Å for each metal. Elements past Kr have def2's scalar-relativistic core potentials, and there is no other relativity, no spin–orbit coupling and no counterpoise correction. The second continuum is C-PCM, with 1.2 times the van der Waals radii (1.32 Å for H, and at least 2.4 Å for metals) and no surface tensions. The values in a vacuum are on the same structures. There most ions with two or more negative charges don't bind their last electrons, which only the basis holds in. CCSD(T) is a composite estimate of its basis limit in a vacuum, with ωB97M-V's solvation energy added: Hartree–Fock in quadruple zeta, MP2's correlation extrapolated from triple and quadruple zeta (both by PySCF), and Psi4's DLPNO-CCSD(T) less its local MP2 in triple zeta, with its normal cut-offs, but for a tight one on pairs and looser ones on triples. The bases are jun-cc-pV(n+d)Z for H, B to F and Al to Cl, cc-pwCVnZ for the d block, and aug-cc-pwCVnZ less its highest diffuse shell for the heavier p block, with core potentials from Cu on. The d block's outer cores and the heavier p block's d shells are correlated, and other cores are frozen. On 14 small reactions of ours, the local approximation was 0.014 eV (0.6% of their mean size) from canonical CCSD(T) on average, and at most 0.04 eV (3%), and bound every complex a little too weakly.", "water": "With outer waters, a water molecule's chemical potential is the step from (H₂O)₁₂ to (H₂O)₁₃, by the means of about 16 searches of each. Without them, it's that of one molecule in the continuum, at 55.34 mol/L.", "protons": "With outer waters, the proton's chemical potential is calculated, as the step from (H₂O)₁₂ to H⁺(H₂O)₁₂. Without them it isn't calculated: its hydration free energy is −1112.5 kJ/mol, which Tissandier and colleagues derived from measurements (as given by Kelly, Cramer and Truhlar, J. Phys. Chem. B 111, 408).", "properties": "Charges, spins and Wiberg's bond orders are of ωB97M-V's orbitals in SMD, in intrinsic atomic orbitals that are built on the free atoms' Hartree–Fock orbitals. The frontier levels are that calculation's too, where the lowest empty one is often a diffuse state, and the dipole is about the centre of mass.", "tests": "Of 464 species that were searched again with twice the starts, 13 came out over 14 kJ/mol lower with outer waters, which is 2.5 powers of ten in a constant, and 13 as much higher. The largest fall was 25 kJ/mol. Of 925 searches of outer waters on ions that had several, 1 ended over 25 kJ/mol above their middle one, or the lower of two. Such a stray is left out, but wouldn't be noticed in a complex with a ligand, which nearly always has only one. In 189 reactions with no outer waters, ωB97M-V/def2-QZVPPD was 2.9 kJ/mol from the main method on average (4.2% of their free energies' mean size). In 189 reactions with no outer waters, ωB97M-V by Psi4 was 0.9 kJ/mol from the main method on average (1.3% of their free energies' mean size).", "runs": "The runs below include those on rival forms, whose warnings needn't apply to the forms that are used."}, "results": [{"model": "with 12 outer waters", "equation": "[Ag(C₂HO₄)(H₂O)₂] ⇌ [Ag(C₂O₄)(H₂O)₂]⁻ + H⁺", "known_error": "Against 183 pKa values of complexes and oxoacids that were measured, or follow from measured constants, ωB97M-V's values with 12 outer waters were 1.6 powers of ten off on average (26% of their mean size), with a mean error of −0.3. The other methods' average misses were: PBE0-D3(BJ) 2.2, r²SCAN-D4 2.6, CCSD(T) 2.1 (on 81). Between like-charged cases that differ only in the ion or the ligand, the 1548 changes were off by 55% of their measured mean size, and 90% of the 1221 of a power of ten or more had the right sign. Within one oxidation state, the 563 changes were off by 80% of their measured mean size, and 85% of the 362 of a power of ten or more had the right sign. The check of ωB97M-V, whose marks were 2 powers of ten, 50% and 85%, was missed. For the 50 with this case's charges, the mean error was −1.0, with a standard deviation of 2.2. For the 2 with this ion, the mean error was −0.2. Too few have this ligand to give an error for those.", "scatter": "Independent searches of one solute's outer waters scatter by about 6 kJ/mol, which here is a standard deviation of about 1.4 in the value.", "pKa": {"ωB97M-V": 2.2, "PBE0-D3(BJ)": 1.5, "r²SCAN-D4": 1.6, "CCSD(T)": 3.2}, "agreement": "The 4 methods agree in sign, and span 1.7, or 77% of ωB97M-V's value. They share the structures and the model of the water, whose errors aren't in that spread."}, {"model": "with no outer waters", "equation": "[Ag(C₂HO₄)(H₂O)₂] ⇌ [Ag(C₂O₄)(H₂O)₂]⁻ + H⁺", "known_error": "Against 184 pKa values of complexes and oxoacids that were measured, or follow from measured constants, ωB97M-V's values with no outer waters were 3.7 powers of ten off on average (61% of their mean size), with a mean error of −1.6. The other methods' average misses were: PBE0-D3(BJ) 3.7, r²SCAN-D4 3.6, LC-ωPBE-D3(BJ) 3.8, CCSD(T) 4.3 (on 98). Between like-charged cases that differ only in the ion or the ligand, the 1583 changes were off by 91% of their measured mean size, and 87% of the 1256 of a power of ten or more had the right sign. Within one oxidation state, the 564 changes were off by 118% of their measured mean size, and 85% of the 363 of a power of ten or more had the right sign. The check of ωB97M-V, whose marks were 2 powers of ten, 50% and 85%, was missed. For the 51 with this case's charges, the mean error was −1.4, with a standard deviation of 3.9. For the 2 with this ion, the mean error was −2.1. Too few have this ligand to give an error for those.", "pKa": {"ωB97M-V": 2.8, "PBE0-D3(BJ)": 6.2, "r²SCAN-D4": 4.8, "LC-ωPBE-D3(BJ)": 5.3, "CCSD(T)": 5.5}, "agreement": "The 5 methods agree in sign, and span 3.4, or 121% of ωB97M-V's value. They share the structures and the model of the water, whose errors aren't in that spread.", "in_another_continuum": {"ωB97M-V in C-PCM": 6.0}}], "free_energy's_parts_kJ_per_mol": {"ωB97M-V energy in a vacuum": 1529.3, "ωB97M-V SMD solvation": -341.0, "the protons' cited hydration": -1112.5, "B3LYP-D4 nuclear motion, with spin and symmetry": -59.8, "total with no outer waters": 16.0, "ωB97M-V change to the model with outer waters": -3.5, "total with 12 outer waters": 12.5}, "second_search": {"about": "The species were searched again, with twice the starts and other random numbers, and their outer waters once more. The record's other values are the first search's.", "equation": "[Ag(C₂HO₄)(H₂O)₂] ⇌ [Ag(C₂O₄)(H₂O)]⁻ + H₂O + H⁺", "ωB97M-V's pKa": {"with 12 outer waters": 4.0, "with no outer waters": 3.0}, "ωB97M-V_free_energy_above_the_first_search's_form_with_no_outer_waters_kJ_per_mol": {"[Ag(C₂HO₄)(H₂O)₂]": -5.9, "[Ag(C₂O₄)(H₂O)₂]⁻": -4.5}}, "species": [{"species": "[Ag(C₂HO₄)(H₂O)₂]", "spin": "singlet", "coordination_number": 3, "shape": "distorted T-shaped", "opposite_each_other": ["H₂O and carboxyl O of C₂HO₄"], "bonds_to_the_centre": [{"donor": "carboxyl O of C₂HO₄", "B3LYP-D4_lengths_Å": [2.213], "ωB97M-V_bond_orders": [0.18]}, {"donor": "H₂O", "B3LYP-D4_lengths_Å": [2.249, 2.553], "ωB97M-V_bond_orders": [0.16, 0.07]}], "ωB97M-V_charges_e": {"Ag": 0.76, "C₂HO₄": -0.81, "H₂O, on average": 0.02}, "the_ligands'_movable_protons_are_on": {"carboxyl O": 1}, "most_positive_proton": {"on": "O", "ωB97M-V_charge_e": 0.434, "B3LYP-D4_bond_length_Å": 0.971}, "ωB97M-V_levels_eV": {"highest filled": -9.723, "lowest empty": 0.365}, "ωB97M-V_dipole_D": 13.56, "ωB97M-V_SMD_solvation_energy_kJ_per_mol": -115.1, "CCSD_T1_diagnostic": 0.015, "B3LYP-D4_zero_point_energy_kJ_per_mol": 223.7, "symmetry_number": 1, "searched": {"relaxations by the learned potential": 220, "constitutions ranked by DFT": 26, "forms that DFT began to relax": 9}, "other_forms": [{"form": "[Ag(C₂HO₄)(H₂O)]", "spin": "singlet", "shape": "T-shaped", "donors": {"carboxyl O of C₂HO₄": 2, "H₂O": 1}, "the_ligands'_movable_protons_are_on": {"carboxyl O": 1}, "free_energy_above_it_with_no_outer_waters_kJ_per_mol": {"ωB97M-V": -4.9, "PBE0-D3(BJ)": -3.2, "r²SCAN-D4": -1.3, "LC-ωPBE-D3(BJ)": -7.8}}, {"form": "[Ag(C₂HO₄)(H₂O)]", "spin": "singlet", "shape": "linear", "donors": {"carboxyl O of C₂HO₄": 1, "H₂O": 1}, "the_ligands'_movable_protons_are_on": {"carboxyl O": 1}, "free_energy_above_it_with_no_outer_waters_kJ_per_mol": {"ωB97M-V": -1.2, "PBE0-D3(BJ)": -2.1, "r²SCAN-D4": 0.3, "LC-ωPBE-D3(BJ)": -5.1}}], "B3LYP-D4_atoms_Å": "Ag 0.000 0.000 0.000; O -2.641 -1.501 -1.455; C -1.939 -2.270 -0.767; O -0.900 -2.019 -0.107; C -2.423 -3.754 -0.726; O -3.513 -3.973 -1.445; O -1.866 -4.630 -0.103; O 1.440 1.654 0.500; O -1.750 1.088 -1.508; H -2.192 0.205 -1.542; H -3.778 -3.119 -1.853; H 1.901 1.505 1.342; H 0.986 2.506 0.608; H -2.320 1.634 -0.944", "forms_compared_with_outer_waters": {"about": "Each is from its own search, and as DFT left it. Their free energies are by ωB97M-V and the learned potential's vibrations, and are unsure by about 10 kJ/mol. ", "forms": [{"form": "[Ag(C₂HO₄)(H₂O)₂]", "spin": "singlet", "shape": "T-shaped", "donors": {"carboxyl O of C₂HO₄": 1, "H₂O": 2}, "the_ligands'_movable_protons_are_on": {"carboxyl O": 1}, "free_energy_kJ_per_mol": 0}, {"form": "[Ag(C₂HO₄)(H₂O)]", "spin": "singlet", "shape": "T-shaped", "donors": {"carboxyl O of C₂HO₄": 2, "H₂O": 1}, "the_ligands'_movable_protons_are_on": {"carboxyl O": 1}, "free_energy_kJ_per_mol": 18}]}, "its_clusters_with_outer_waters": [{"hydrogen_bonds_given_to_the_outer_waters": 3, "hydrogen_bonds_taken_from_them": 5, "ωB97M-V_charge_on_them_e": -0.04, "B3LYP-D4_bonds_to_the_centre_Å": {"carboxyl O of C₂HO₄": [2.192], "H₂O": [2.233, 2.575]}, "ωB97M-V_chemical_potential_less_that_with_no_outer_waters_kJ_per_mol": 3.9}], "the_first_cluster's_B3LYP-D4_atoms_Å": "Ag 0.000 0.000 0.000; O -0.956 -1.560 -2.784; C -0.789 -2.324 -1.809; O -0.456 -2.048 -0.635; C -1.029 -3.834 -2.103; O -1.391 -4.099 -3.339; O -0.896 -4.706 -1.265; O 2.226 1.636 -2.327; O -0.364 1.137 -3.169; H -0.601 0.205 -2.968; H -1.435 -3.253 -3.837; H 2.363 1.948 -1.405; H 1.257 1.511 -2.459; H -0.063 1.141 -4.107; O -0.126 2.169 0.515; H 0.816 2.456 0.501; H -0.567 2.620 -0.255; O 3.144 2.240 -4.873; H 2.892 2.174 -3.924; H 3.828 1.540 -4.980; O 1.142 -1.594 -4.751; H 0.366 -1.671 -4.163; H 1.031 -0.714 -5.177; O 3.609 -2.036 -0.625; H 3.431 -1.667 -1.534; H 4.571 -1.990 -0.516; O 2.871 -4.692 -0.052; H 2.020 -4.623 0.435; H 3.102 -3.767 -0.281; O 2.602 2.312 0.340; H 2.684 1.397 0.707; H 3.317 2.839 0.728; O 3.130 -0.865 -2.996; H 2.413 -1.199 -3.592; H 2.816 0.028 -2.705; O 4.866 0.035 -4.941; H 4.337 -0.363 -4.206; H 5.747 0.186 -4.565; O 2.346 -0.293 1.021; H 2.332 -0.654 1.920; H 2.836 -0.955 0.466; O 0.366 -4.515 1.240; H -0.158 -4.441 0.415; H 0.292 -3.643 1.656; O 0.847 1.023 -5.652; H 1.698 1.511 -5.483; H 0.520 1.326 -6.511; O -1.186 -7.454 -1.951; H -0.806 -7.940 -1.205; H -1.087 -6.511 -1.706; O -1.380 3.150 -1.660; H -1.039 3.993 -1.994; H -1.056 2.465 -2.297"}, {"species": "[Ag(C₂O₄)(H₂O)₂]⁻", "spin": "singlet", "coordination_number": 4, "shape": "irregular, and nearest to tetrahedral", "bonds_to_the_centre": [{"donor": "carboxyl O of C₂O₄", "B3LYP-D4_lengths_Å": [2.341, 2.355], "ωB97M-V_bond_orders": [0.12, 0.11]}, {"donor": "H₂O", "B3LYP-D4_lengths_Å": [2.326, 2.573], "ωB97M-V_bond_orders": [0.13, 0.06]}], "ωB97M-V_charges_e": {"Ag": 0.75, "C₂O₄": -1.86, "H₂O, on average": 0.05}, "most_positive_proton": {"on": "O", "ωB97M-V_charge_e": 0.429, "B3LYP-D4_bond_length_Å": 0.971}, "ωB97M-V_levels_eV": {"highest filled": -8.902, "lowest empty": 0.468}, "ωB97M-V_dipole_D": 27.42, "ωB97M-V_SMD_solvation_energy_kJ_per_mol": -456.1, "CCSD_T1_diagnostic": 0.0161, "B3LYP-D4_zero_point_energy_kJ_per_mol": 186.4, "symmetry_number": 2, "searched": {"relaxations by the learned potential": 660, "constitutions ranked by DFT": 51, "forms that DFT began to relax": 15}, "other_forms": [{"form": "[Ag(C₂O₄)(H₂O)]⁻", "spin": "singlet", "shape": "trigonal planar", "donors": {"carboxyl O of C₂O₄": 2, "H₂O": 1}, "free_energy_above_it_with_no_outer_waters_kJ_per_mol": {"ωB97M-V": -4.5, "PBE0-D3(BJ)": -6.2, "r²SCAN-D4": -2.9, "LC-ωPBE-D3(BJ)": -7.4}}, {"form": "[Ag(C₂O₄)(H₂O)]⁻", "spin": "singlet", "shape": "T-shaped", "donors": {"carboxyl O of C₂O₄": 2, "H₂O": 1}, "free_energy_above_it_with_no_outer_waters_kJ_per_mol": {"ωB97M-V": 4.0, "PBE0-D3(BJ)": -1.0, "r²SCAN-D4": 2.1, "LC-ωPBE-D3(BJ)": 2.8}}], "B3LYP-D4_atoms_Å": "Ag 0.000 0.000 0.000; O -2.018 -0.230 1.191; C -2.418 -1.414 1.398; O -3.486 -1.723 1.968; C -1.491 -2.595 0.897; O -0.429 -2.284 0.282; O -1.865 -3.762 1.140; O 1.851 1.402 -0.138; O -0.753 0.811 -2.323; H 0.011 1.251 -2.729; H 2.517 1.030 -0.738; H 1.608 2.254 -0.537; H -1.390 1.528 -2.175", "forms_compared_with_outer_waters": {"about": "Each is from its own search, and as DFT left it. Their free energies are by ωB97M-V and the learned potential's vibrations, and are unsure by about 10 kJ/mol. ", "forms": [{"form": "[Ag(C₂O₄)(H₂O)₂]⁻", "spin": "singlet", "shape": "tetrahedral", "donors": {"carboxyl O of C₂O₄": 2, "H₂O": 2}, "free_energy_kJ_per_mol": 0}, {"form": "[Ag(C₂O₄)(H₂O)]⁻", "spin": "singlet", "shape": "T-shaped", "donors": {"carboxyl O of C₂O₄": 2, "H₂O": 1}, "free_energy_kJ_per_mol": 0}]}, "its_clusters_with_outer_waters": [{"hydrogen_bonds_given_to_the_outer_waters": 4, "hydrogen_bonds_taken_from_them": 6, "ωB97M-V_charge_on_them_e": -0.15, "B3LYP-D4_bonds_to_the_centre_Å": {"carboxyl O of C₂O₄": [2.346, 2.39], "H₂O": [2.293, 2.517]}, "ωB97M-V_chemical_potential_less_that_with_no_outer_waters_kJ_per_mol": -6.7}], "the_first_cluster's_B3LYP-D4_atoms_Å": "Ag 0.000 0.000 0.000; O -1.634 -0.335 1.712; C -2.137 -1.497 1.766; O -3.223 -1.795 2.306; C -1.314 -2.650 1.085; O -0.342 -2.293 0.358; O -1.668 -3.830 1.299; O 1.822 1.302 -0.496; O -1.348 0.845 -1.951; H -0.724 0.979 -2.706; H 2.179 0.909 -1.330; H 1.446 2.194 -0.717; H -1.576 1.744 -1.625; O 0.453 1.181 -3.991; H 1.289 0.816 -3.612; H 0.634 2.123 -4.134; O 2.636 0.043 -2.765; H 2.499 -0.943 -2.788; H 3.529 0.198 -3.107; O 2.139 -2.608 -2.936; H 2.856 -3.088 -3.377; H 1.937 -3.134 -2.116; O 1.552 -3.916 -0.635; H 1.054 -4.760 -0.627; H 0.887 -3.295 -0.238; O -4.989 0.223 2.960; H -5.855 -0.099 2.667; H -4.360 -0.515 2.755; O -3.861 -0.033 -1.178; H -2.987 0.115 -1.601; H -3.800 0.516 -0.363; O -5.626 1.339 -2.786; H -4.981 0.854 -2.212; H -5.138 2.118 -3.094; O -3.397 1.581 1.093; H -4.134 1.380 1.709; H -2.697 0.940 1.381; O -0.461 -5.847 -0.143; H -0.266 -6.558 0.485; H -0.885 -5.134 0.400; O -2.099 3.208 -0.680; H -2.705 3.814 -1.132; H -2.638 2.751 0.010; O 0.637 3.701 -0.883; H -0.332 3.556 -0.787; H 0.747 4.081 -1.768; O 3.321 1.033 1.802; H 4.115 1.579 1.707; H 2.825 1.164 0.961"}], "run_times": ["a search by a learned potential (OrbMol-v2, with a cheap continuum), with single points and forces by B3LYP-D4 in C-PCM water in PySCF, 5 runs (13 to 20 atoms): 150 to 520 s each on 16 vCPUs (AMD EPYC, Intel Xeon).", "relaxation of the likeliest forms by B3LYP-D4 in C-PCM water, in PySCF, 6 runs (11 to 20 atoms): 176 to 1,098 s each on 8 vCPUs (AMD EPYC, Intel Xeon).", "a search by a learned potential (OrbMol-v2, with a cheap continuum), with single points by B3LYP-D4 in C-PCM water in PySCF (3 atoms): 18 s on 8 vCPUs (AMD EPYC).", "relaxation of the likeliest forms by B3LYP-D4 in C-PCM water, in PySCF (3 atoms): 17 s on 4 vCPUs (AMD EPYC).", "vibrations by B3LYP-D4 in C-PCM water, in PySCF, 8 runs (3 to 11 atoms): 5 to 453 s each on 4 vCPUs (AMD EPYC, Intel Xeon).", "def2-TZVPD single points in PySCF, in four functionals in SMD water, and in ωB97M-V also in C-PCM and a vacuum, 16 runs (3 to 14 atoms): 11 to 480 s each on 4 vCPUs (AMD EPYC, Intel Xeon).", "vibrations by B3LYP-D4 in C-PCM water, in PySCF, 4 runs (13 to 14 atoms): 137 to 203 s each on 16 vCPUs (AMD EPYC, Intel Xeon).", "a search for forms with more bound waters by a learned potential (OrbMol-v2, with a cheap continuum), with single points by B3LYP-D4 in C-PCM water in PySCF, 3 runs (16 to 17 atoms): 32 to 85 s each on 8 vCPUs (AMD EPYC, Intel Xeon).", "a search of outer waters by a learned potential (OrbMol-v2, with a cheap continuum), 11 runs (46 to 53 atoms): 503 to 1,300 s each on 32 vCPUs (AMD EPYC, Intel Xeon).", "relaxation with outer waters by B3LYP-D4 in C-PCM water, in PySCF, 11 runs (46 to 53 atoms): 540 to 2,136 s each on 16 vCPUs (AMD EPYC).", "def2-TZVPD single points in PySCF, in three functionals in SMD water, 8 runs (46 to 50 atoms): 791 to 1,124 s each on 16 vCPUs (AMD EPYC).", "def2-TZVPD single points in PySCF, in three functionals in SMD water, 3 runs (52 to 53 atoms): 710 to 785 s each on 32 vCPUs (AMD EPYC, Intel Xeon).", "vibrations with outer waters by B3LYP-D4 in C-PCM water, in PySCF, 8 runs (46 to 53 atoms): 1,034 to 2,256 s each on 32 vCPUs (AMD EPYC, Intel Xeon).", "a search by a learned potential (OrbMol-v2, with a cheap continuum), with single points by B3LYP-D4 in C-PCM water in PySCF (13 atoms): 116 s on 16 vCPUs (Intel Xeon)."]}